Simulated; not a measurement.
{"molecule": "Hf(iPr)(OMe)3", "what": "The cross section and rate for the ionisation of isopropyltrimethoxohafnium by electrons, with its polarisability, in the gas", "formula": "C6H16HfO3", "ligands": {"iPr": "isopropyl", "OMe": "methoxo"}, "about": "Each species is calculated as one molecule in vacuum, in its lowest form found. Molecules are chosen to fill series, and some have never been made.", "series": ["The ions of M(iPr)(OMe)3, in the gas", "The ions of Hf(OMe)3X, in the gas", "The ions of Hf(iPr)X3, in the gas"], "method": {"structure": "The lowest form found of the neutral, a singlet, from starts that the learned potential OrbMol-v2 proposed. It was relaxed in ωB97X-D3(BJ), in PySCF.", "cross_section": "The binary-encounter-Bethe (BEB) model of Kim and Rudd (Phys. Rev. A 50, 3954), a formula with no fitted constant, on the binding and kinetic energies of Hartree–Fock orbitals from PySCF 2.15.1. Those are in def2-TZVP. The level with the largest share (100%) of the orbital that ωB97X-D3(BJ)'s ion lacks is moved to ωB97M-V's vertical ionisation energy, as is any that lies above that, and the others keep Hartree–Fock's energies, which are often too deep. The rates depend strongly on those levels, so they're rougher than the peak. It's the total over all the ions that a collision gives, but leaves out excitation followed by autoionisation. Orbitals of like energies are listed together. Atoms beyond Ne have that basis uncontracted, and SBKJC core potentials, after Huo and Kim (Chem. Phys. Lett. 319, 576). Ionisation from those cores is left out.", "on_G₀W₀'s_levels": "The same sum, on ωB97X-D3(BJ)'s orbitals in that basis, with their binding energies from PySCF's G₀W₀ (density-fitted, by analytic continuation), and with no level moved. Each estimates a band of the photoelectron spectrum, without spin–orbit coupling, though beyond about 20 eV a real band often breaks up into satellites. Levels that DFT puts deeper than 40 eV only keep DFT's energies, and are marked so. A level's make-up is Löwdin's, in the free atoms' orbitals.", "dipole_and_polarisability": "ωB97M-V without its VV10 term, in PySCF, with all electrons in x2c-TZVPPall and diffuse functions. The polarisability is the electronic part alone, from the dipole in small static fields."}, "checks_against_measurements": ["On 1 measured peak cross section of a transition metal's compound, BEB on Hartree–Fock's levels is off by 0.30 Å² (2.0%), but that is too few to judge. BEB on G₀W₀'s levels is off by 9.7%.", "The rates, and the cross sections away from the peak, aren't checked.", "On 23 measured first photoelectron bands of transition metals' compounds (mostly closed shells), G₀W₀ is off by a mean of 0.25 eV (2.6%) and at most 0.7 eV, which passes the limit of 5% that was set beforehand. Their deeper levels aren't checked.", "On 16 measured polarisabilities (of hydrides, halides, three metallocenes and OsO4), ωB97M-V is off by a mean of 0.31 Å³ (3.6%), which passes the limit of 6% that was set beforehand, as do its trends. It had no case like this one, so this counts as unchecked."], "vertical_ionisation_energy_eV": {"ωB97M-V": 8.15, "PBE0-D3(BJ)": 7.96, "r²SCAN-D4": 7.77, "B2GP-PLYP-D3(BJ)": 8.04}, "Hartree–Fock_orbitals_[binding_eV,kinetic_eV,electrons]": [[9.2, 33.6, 2, "moved to the ionisation energy"], [11.6, 53.8, 2], [11.9, 49.9, 6], [12.3, 44.5, 4], [12.4, 34.6, 4], [14.0, 26.6, 2], [14.6, 27.5, 2], [15.5, 24.8, 2], [16.0, 25.3, 2], [16.4, 43.9, 4], [16.7, 34.9, 8], [16.9, 42.5, 4], [17.2, 49.5, 2], [20.6, 33.4, 2], [24.5, 43.7, 6], [24.7, 34.6, 2], [27.8, 34.4, 2], [35.3, 70.9, 6], [44.8, 43.3, 6], [81.1, 33.1, 2], [305.7, 436.0, 12], [558.7, 794.4, 6]], "BEB_cross_section_Å²": {"10 eV": 0.393, "12 eV": 0.839, "15 eV": 2.97, "20 eV": 7.99, "30 eV": 16.0, "50 eV": 23.1, "70 eV": 25.0, "100 eV": 24.7, "200 eV": 20.1, "500 eV": 12.1, "1000 eV": 7.37}, "its_peak": {"eV": 80, "Å²": 25.1}, "BEB_rate_coefficient_for_Maxwellian_electrons_m³_per_s": {"kT = 2 eV": {"value": 6.2e-16, "with_the_methods'_highest_and_lowest_ionisation_energies": [6.2e-16, 7.3e-16]}, "kT = 3 eV": {"value": 4.6e-15, "with_the_methods'_highest_and_lowest_ionisation_energies": [4.6e-15, 5e-15]}, "kT = 5 eV": {"value": 3e-14, "with_the_methods'_highest_and_lowest_ionisation_energies": [3e-14, 3.1e-14]}, "kT = 10 eV": {"value": 1.6e-13, "with_the_methods'_highest_and_lowest_ionisation_energies": [1.6e-13, 1.6e-13]}}, "on_G₀W₀'s_levels": {"G₀W₀_levels_[binding_eV,kinetic_eV,electrons,make-up]": [[8.3, 34.7, 2, "59% C 2p"], [10.2, 57.7, 2, "76% O 2p"], [10.6, 52.8, 6, "67% O 2p"], [11.0, 49.0, 4, "56% O 2p"], [11.6, 30.7, 2, "56% C 2p, 39% H 1s"], [11.6, 34.4, 2, "72% C 2p, 23% H 1s"], [13.2, 27.2, 2, "59% C 2p, 38% H 1s"], [13.6, 28.2, 2, "68% C 2p, 28% H 1s"], [14.4, 25.4, 2, "65% C 2p, 28% H 1s"], [14.8, 26.5, 2, "65% C 2p, 27% H 1s"], [15.1, 41.7, 4, "40% C 2p, 35% O 2p"], [15.3, 33.2, 8, "48% C 2p, 24% O 2p"], [15.4, 45.0, 4, "42% O 2p, 31% C 2p"], [15.7, 50.4, 2, "53% O 2p, 24% C 2p"], [18.2, 34.2, 2, "32% C 2s, 31% H 1s"], [21.8, 35.5, 2, "49% C 2s, 34% H 1s"], [21.9, 45.7, 6, "36% C 2s, 31% H 1s"], [23.9, 35.2, 2, "63% C 2s, 25% H 1s"], [30.0, 71.1, 6, "63% O 2s"], [40.5, 43.0, 6, "94% Hf 5p", "DFT's"], [72.6, 33.5, 2, "97% Hf 5s", "DFT's"], [279.7, 435.6, 12, "99% C 1s", "DFT's"], [522.4, 793.8, 6, "100% O 1s", "DFT's"]], "BEB_cross_section_Å²": {"10 eV": 0.337, "12 eV": 1.47, "15 eV": 4.28, "20 eV": 10.7, "30 eV": 19.7, "50 eV": 27.2, "70 eV": 29.0, "100 eV": 28.4, "200 eV": 22.8, "500 eV": 13.5, "1000 eV": 8.23}, "its_peak": {"eV": 76, "Å²": 29.0}, "BEB_rate_coefficient_for_Maxwellian_electrons_m³_per_s": {"kT = 2 eV": 8.3e-16, "kT = 3 eV": 6.2e-15, "kT = 5 eV": 3.9e-14, "kT = 10 eV": 2e-13}, "agreement": "Its first level, at 8.31 eV, is 2% above ωB97M-V's vertical ionisation energy. Its peak is 16% above that on Hartree–Fock's levels, and its rate at kT = 3 eV is 37% above theirs."}, "in_ωB97M-V": {"dipole_moment_D": 1.8, "mean_polarisability_Å³": 19.9}, "atoms_in_ωB97X-D3(BJ)_Å": "Hf 0.000 0.000 0.000; C 1.857 1.430 2.050; C 0.555 0.619 2.071; C -0.595 1.409 2.712; H 2.160 1.765 3.061; H 1.753 2.342 1.434; H 2.699 0.851 1.633; H 0.723 -0.303 2.662; H -0.353 1.743 3.739; H -0.829 2.319 2.131; H -1.522 0.813 2.772; C -2.786 -1.792 0.246; O -1.613 -1.038 0.207; H -3.538 -1.389 -0.456; H -2.589 -2.844 -0.027; H -3.222 -1.776 1.261; C 2.561 -1.745 -1.193; O 1.512 -1.018 -0.632; H 3.418 -1.786 -0.498; H 2.905 -1.281 -2.134; H 2.250 -2.782 -1.414; C -0.459 2.845 -1.652; O -0.257 1.677 -0.919; H 0.227 2.893 -2.517; H -1.495 2.900 -2.031; H -0.277 3.734 -1.022", "run_times": ["ωB97X-D3(BJ) relaxations of a neutral species, with its vibrations, and its single points in four functionals and with spin–orbit coupling, and its ions at that structure, its Hartree–Fock orbitals and its dipole in small fields, in PySCF (26 atoms): 1,307 s on 16 vCPUs (Intel Xeon).", "ωB97X-D3(BJ) single points of a neutral and its cation, with the neutral's Hartree–Fock orbitals and G0W0 levels, in PySCF (26 atoms): 261 s on 16 vCPUs (Intel Xeon)."]}